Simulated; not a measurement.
{"material": "amorphous Si₀.₈Sc₀.₂O₁.₉ on Si", "family": "amorphous insulators on silicon, germanium and other cubic channels", "design": {"channel": "Si", "host": "Si", "guest": "Sc", "share": 0.2, "nitrogen": 0}, "what": "one cell of amorphous Si₀.₈Sc₀.₂O₁.₉", "formula": "Sc8O76Si32", "method": "Quenched from the melt with the learned potential PET-MAD, which also gave the vibrations, and relaxed with its cell in r²SCAN (our DFT code). The gap with vibrations is from one snapshot, so its difference from the gap at rest is noisy. A gap is at Γ. It passes over one filled level for every 20 anions, and up to as many empty ones that are spread over fewer than ten atoms. The optical permittivity is from r²SCAN in VASP.", "check_against_measurements": {"summary": "This method failed its check, against internal photoemission from one group on 12 channels and photoemission from seven groups on silicon. Between channels, a change in the insulator's conduction edge over the channel's valence edge was 0.68 eV off (root mean square), where 0.5 was allowed and predicting no change gives 0.70. A change of insulator was 0.69 eV off for electrons, against 0.64, and 0.87 for holes, against 0.92. Without silica, both were about twice as far off as predicting no change. Against internal photoemission, the conduction edges of insulators other than silica lay 0.5 eV too low on silicon, on average, and 0.5 eV too high on germanium. Barriers for holes were 0.7 eV too high on average, and Al₂O₃'s and HfO₂'s on silicon 0.9 to 2.3 eV too high. Nine of the alloy channels weren't compared, SiGe among them. The channel's gap, which the barrier for electrons subtracts, is unchecked, as are the density, the permittivity and the bonds.", "properties": {}}, "caveats": ["By our own rule, a cell is partly crystallised if its cations' strongest Bragg peak is over half a perfect crystal's. Glassy ones have 0.15 to 0.4 of it, and some lie between.", "The hybrid's gaps of these glasses can miss those of real films by about 2 eV either way. Silica's is 9.9 eV against a measured 8.9 (Afanas'ev and Stesmans, 2000)."], "quench_ps": 13.8, "partly_crystallised": false, "density_g_cm3": 2.321, "optical_permittivity_zz": 2.319, "gap_ev": {"r2scan": 5.288, "hse06": 6.731, "dielectric_dependent_pbe0": 9.389, "dielectric_dependent_pbe0_with_vibrations": 9.476}, "cations": {"Sc": {"anions_around": 5.375, "median_bond_angstrom": 2.085}, "Si": {"anions_around": 4.0, "median_bond_angstrom": 1.624}}, "largest_force_left_ev_angstrom": 0.028, "structure_from_learned_potential": {"lattice_angstrom": [[12.052, 0.0, 0.0], [0.0, 12.052, 0.0], [0.0, 0.0, 12.052]], "sites_fractional": [["O", 0.7127, 0.0056, 0.8347], ["O", 0.4031, 0.2366, 0.7728], ["O", 0.0144, 0.1281, 0.5541], ["O", 0.8003, 0.5824, 0.101], ["O", 0.5761, 0.4094, 0.2414], ["O", 0.8036, 0.1081, 0.4697], ["O", 0.0077, 0.6759, 0.7869], ["Si", 0.6596, 0.5251, 0.5484], ["O", 0.887, 0.6805, 0.3638], ["O", 0.1379, 0.7128, 0.9694], ["O", 0.5281, 0.422, 0.7789], ["O", 0.4858, 0.9124, 0.4926], ["O", 0.3914, 0.6641, 0.1684], ["O", 0.1018, 0.0247, 0.7249], ["Si", 0.3136, 0.5395, 0.8105], ["O", 0.4273, 0.6118, 0.794], ["Si", 0.2285, 0.45, 0.4568], ["Si", 0.2005, 0.0135, 0.8159], ["O", 0.167, 0.4357, 0.3394], ["O", 0.205, 0.8914, 0.8722], ["O", 0.1904, 0.3119, 0.9641], ["Si", 0.3907, 0.3444, 0.4762], ["Si", 0.4901, 0.1415, 0.357], ["Si", 0.6411, 0.8174, 0.1548], ["Si", 0.9161, 0.1849, 0.4867], ["O", 0.8159, 0.3034, 0.1067], ["Si", 0.1843, 0.8378, 0.9936], ["O", 0.0048, 0.2243, 0.7588], ["O", 0.5234, 0.0943, 0.8698], ["Sc", 0.0107, 0.7159, 0.2681], ["Si", 0.0974, 0.0168, 0.1562], ["Si", 0.8447, 0.7081, 0.0616], ["O", 0.4038, 0.8533, 0.2779], ["O", 0.9587, 0.7411, 0.1166], ["O", 0.1714, 0.9792, 0.2622], ["O", 0.2003, 0.4637, 0.1255], ["Sc", 0.8411, 0.7002, 0.7605], ["O", 0.7303, 0.6307, 0.5061], ["O", 0.6069, 0.7035, 0.2226], ["O", 0.6468, 0.3867, 0.998], ["Si", 0.7686, 0.972, 0.7159], ["O", 0.8777, 0.0499, 0.6992], ["Sc", 0.7122, 0.5429, 0.9568], ["O", 0.1757, 0.1055, 0.9083], ["O", 0.9096, 0.2159, 0.3486], ["Sc", 0.9886, 0.3605, 0.8558], ["O", 0.9589, 0.4507, 0.6991], ["O", 0.6293, 0.9316, 0.2226], ["O", 0.92, 0.6845, 0.5955], ["Si", 0.4371, 0.1071, 0.7664], ["Si", 0.1093, 0.449, 0.2216], ["Si", 0.6414, 0.0583, 0.1808], ["Sc", 0.9487, 0.2053, 0.1561], ["O", 0.92, 0.5061, 0.4985], ["O", 0.0233, 0.5518, 0.2264], ["O", 0.2574, 0.3225, 0.5033], ["O", 0.6584, 0.601, 0.8106], ["Si", 0.5451, 0.556, 0.7545], ["O", 0.5802, 0.097, 0.449], ["O", 0.1461, 0.141, 0.1158], ["Si", 0.0004, 0.1097, 0.6912], ["Si", 0.6651, 0.3986, 0.3375], ["O", 0.748, 0.4525, 0.6244], ["O", 0.5431, 0.1344, 0.2322], ["O", 0.4624, 0.3338, 0.589], ["O", 0.1036, 0.9228, 0.0595], ["Si", 0.8633, 0.633, 0.4827], ["Sc", 0.0517, 0.5853, 0.6398], ["O", 0.9986, 0.2293, 0.9882], ["O", 0.7841, 0.4519, 0.3125], ["O", 0.9714, 0.0466, 0.1817], ["O", 0.7599, 0.8075, 0.0973], ["O", 0.4912, 0.0753, 0.6482], ["Si", 0.5172, 0.675, 0.122], ["O", 0.0203, 0.3516, 0.1939], ["Sc", 0.518, 0.4136, 0.097], ["O", 0.6123, 0.4511, 0.4493], ["Si", 0.17, 0.8725, 0.346], ["O", 0.4444, 0.2636, 0.3842], ["O", 0.1989, 0.606, 0.7816], ["Si", 0.6498, 0.0894, 0.9161], ["O", 0.7247, 0.2022, 0.9178], ["O", 0.6436, 0.0569, 0.0475], ["O", 0.676, 0.9766, 0.6145], ["O", 0.8319, 0.401, 0.9102], ["O", 0.5529, 0.5722, 0.0447], ["Si", 0.0957, 0.6249, 0.8761], ["O", 0.5577, 0.5701, 0.6218], ["O", 0.5414, 0.796, 0.0616], ["Si", 0.129, 0.1954, 0.9921], ["O", 0.1645, 0.5342, 0.536], ["Si", 0.3911, 0.9246, 0.3946], ["O", 0.2943, 0.8299, 0.0729], ["O", 0.6879, 0.2673, 0.3635], ["O", 0.8837, 0.2968, 0.552], ["O", 0.3044, 0.5007, 0.9384], ["O", 0.8264, 0.6832, 0.9289], ["Si", 0.3251, 0.7794, 0.1942], ["Si", 0.7757, 0.1695, 0.352], ["Si", 0.4286, 0.3538, 0.7168], ["Si", 0.2678, 0.4043, 0.026], ["O", 0.2676, 0.89, 0.4378], ["Sc", 0.8788, 0.4619, 0.1888], ["O", 0.0515, 0.8334, 0.382], ["O", 0.319, 0.4323, 0.7289], ["O", 0.7568, 0.1049, 0.2361], ["O", 0.3761, 0.3455, 0.0726], ["O", 0.8043, 0.8455, 0.7295], ["O", 0.3638, 0.4721, 0.4348], ["Si", 0.8764, 0.421, 0.5954], ["Si", 0.5616, 0.0113, 0.553], ["O", 0.3883, 0.0548, 0.3617], ["O", 0.2082, 0.7634, 0.2628], ["Si", 0.7586, 0.3134, 0.9839], ["O", 0.3255, 0.034, 0.7723], ["O", 0.0567, 0.5037, 0.9145]]}, "structure_after_r2scan": {"lattice_angstrom": [[12.151, -0.051, -0.181], [-0.051, 12.294, -0.268], [-0.181, -0.268, 11.857]], "sites_fractional": [["O", 0.7145, 0.0084, 0.8305], ["O", 0.4037, 0.2338, 0.7749], ["O", 0.0132, 0.1324, 0.5529], ["O", 0.8046, 0.5826, 0.1004], ["O", 0.575, 0.4041, 0.235], ["O", 0.803, 0.1148, 0.4648], ["O", 0.0105, 0.676, 0.7941], ["Si", 0.659, 0.5214, 0.5538], ["O", 0.8877, 0.6724, 0.3698], ["O", 0.1461, 0.7205, 0.9701], ["O", 0.5207, 0.4216, 0.7834], ["O", 0.4938, 0.9173, 0.4861], ["O", 0.3886, 0.6723, 0.1524], ["O", 0.1016, 0.0292, 0.7214], ["Si", 0.3064, 0.5296, 0.8113], ["O", 0.4156, 0.6037, 0.7923], ["Si", 0.2277, 0.4414, 0.4631], ["Si", 0.2018, 0.0167, 0.8131], ["O", 0.1629, 0.4306, 0.3438], ["O", 0.2027, 0.897, 0.8661], ["O", 0.1767, 0.3146, 0.9672], ["Si", 0.388, 0.3374, 0.4744], ["Si", 0.4902, 0.1407, 0.3541], ["Si", 0.643, 0.8144, 0.1537], ["Si", 0.9149, 0.1899, 0.4877], ["O", 0.8156, 0.305, 0.1098], ["Si", 0.1865, 0.847, 0.9888], ["O", 0.0138, 0.2291, 0.7609], ["O", 0.5228, 0.093, 0.8693], ["Sc", 0.0085, 0.7133, 0.2748], ["Si", 0.0957, 0.0219, 0.1558], ["Si", 0.8468, 0.7057, 0.0632], ["O", 0.4087, 0.8565, 0.2722], ["O", 0.9629, 0.7387, 0.1183], ["O", 0.1662, 0.9832, 0.2648], ["O", 0.2036, 0.4636, 0.1327], ["Sc", 0.8521, 0.7149, 0.762], ["O", 0.7301, 0.6243, 0.5139], ["O", 0.6032, 0.7077, 0.2222], ["O", 0.6501, 0.3886, 0.9959], ["Si", 0.7748, 0.9784, 0.7126], ["O", 0.8805, 0.0589, 0.7009], ["Sc", 0.7122, 0.5397, 0.9546], ["O", 0.1829, 0.1089, 0.9104], ["O", 0.9095, 0.2214, 0.349], ["Sc", 0.9936, 0.3618, 0.8636], ["O", 0.9607, 0.4516, 0.7082], ["O", 0.6309, 0.9305, 0.2194], ["O", 0.9227, 0.6816, 0.6015], ["Si", 0.436, 0.1065, 0.7645], ["Si", 0.1091, 0.4499, 0.2231], ["Si", 0.6404, 0.0531, 0.1774], ["Sc", 0.9481, 0.2076, 0.1546], ["O", 0.9158, 0.5025, 0.5057], ["O", 0.0263, 0.5521, 0.2307], ["O", 0.2562, 0.3148, 0.4993], ["O", 0.643, 0.6016, 0.8214], ["Si", 0.5348, 0.5522, 0.7577], ["O", 0.5804, 0.1042, 0.4504], ["O", 0.1449, 0.1438, 0.1192], ["Si", 0.0031, 0.1148, 0.6912], ["Si", 0.6651, 0.3966, 0.3338], ["O", 0.7481, 0.4537, 0.6321], ["O", 0.5426, 0.1269, 0.229], ["O", 0.4595, 0.3254, 0.59], ["O", 0.1037, 0.9286, 0.0547], ["Si", 0.8611, 0.6266, 0.4876], ["Sc", 0.0522, 0.58, 0.6459], ["O", 0.9954, 0.2216, 0.9874], ["O", 0.7812, 0.4534, 0.3117], ["O", 0.9711, 0.0523, 0.178], ["O", 0.7638, 0.8012, 0.1063], ["O", 0.4928, 0.0756, 0.6468], ["Si", 0.516, 0.6757, 0.1151], ["O", 0.0186, 0.3557, 0.188], ["Sc", 0.5166, 0.4131, 0.0878], ["O", 0.6135, 0.4462, 0.4493], ["Si", 0.1738, 0.8761, 0.341], ["O", 0.4429, 0.2612, 0.3777], ["O", 0.1913, 0.5932, 0.7846], ["Si", 0.6494, 0.0877, 0.9142], ["O", 0.7197, 0.2009, 0.9213], ["O", 0.6441, 0.049, 0.0427], ["O", 0.682, 0.9841, 0.6089], ["O", 0.8351, 0.394, 0.9126], ["O", 0.5512, 0.568, 0.0441], ["Si", 0.0965, 0.6249, 0.8845], ["O", 0.5547, 0.562, 0.6242], ["O", 0.5478, 0.7888, 0.0521], ["Si", 0.1261, 0.1945, 0.9938], ["O", 0.1651, 0.5229, 0.5469], ["Si", 0.3951, 0.9283, 0.3907], ["O", 0.2991, 0.845, 0.0672], ["O", 0.6896, 0.2691, 0.357], ["O", 0.8817, 0.2983, 0.5588], ["O", 0.2987, 0.4968, 0.9411], ["O", 0.8252, 0.6823, 0.9274], ["Si", 0.3268, 0.7864, 0.1846], ["Si", 0.7768, 0.1741, 0.347], ["Si", 0.424, 0.3474, 0.7187], ["Si", 0.2638, 0.4037, 0.0278], ["O", 0.2744, 0.8947, 0.4338], ["Sc", 0.878, 0.4634, 0.1907], ["O", 0.0611, 0.8323, 0.383], ["O", 0.3127, 0.4203, 0.7297], ["O", 0.7562, 0.1041, 0.2308], ["O", 0.3732, 0.3442, 0.0663], ["O", 0.8143, 0.8557, 0.724], ["O", 0.3614, 0.4639, 0.4427], ["Si", 0.8745, 0.4217, 0.6032], ["Si", 0.5663, 0.0176, 0.5502], ["O", 0.3896, 0.055, 0.3592], ["O", 0.2113, 0.772, 0.251], ["Si", 0.7587, 0.3136, 0.9844], ["O", 0.3245, 0.0349, 0.7675], ["O", 0.0548, 0.511, 0.9279]]}, "run_times": ["r²SCAN and HSE06 on the channel's crystal in our DFT code (8 atoms): 26 s on 16 vCPUs (Intel Xeon).", "melt, quench and vibrations of the glass with PET-MAD, 6 runs (116 atoms): 1,742 to 3,213 s each on 4 vCPUs (AMD EPYC, Intel Xeon).", "r²SCAN relaxation of the glass in our DFT code, 6 runs (116 atoms): 104 to 599 s each on 16 vCPUs (AMD EPYC, Intel Xeon).", "levels of the glass in our DFT code, once with HSE06 and twice with dielectric-dependent PBE0, 6 runs (116 atoms): 260 to 508 s each on 16 vCPUs (AMD EPYC, Intel Xeon).", "melt and quench of the insulator on the channel with PET-MAD, 10 runs (220 atoms): 577 to 1,751 s each on 16 vCPUs (AMD EPYC, Intel Xeon).", "r²SCAN relaxation of the stack in our DFT code, 10 runs (220 atoms): 93 to 541 s each on 16 vCPUs (AMD EPYC, Intel Xeon)."]}